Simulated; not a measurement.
{"formula": "AgGaGeSe4", "space_group": "I-4", "property": "Pockels effect", "method": {"name": "r²SCAN perturbation theory for χ⁽²⁾, the Raman tensors and the Born charges, and r²SCAN+rVV10 finite displacements for the vibrations at Γ, in a clamped cell at 0 K and at low optical frequency", "program": "The DFT code, with our own scripts for combining those by Veithen, Gonze and Ghosez's formula", "known_error": "In our tests on ten bulk crystals with gaps over 1.5 eV in r²SCAN, a main entry was typically 16% from the measured one and 0.6 to 1.3 times it, but three or four times off against films of AlN and GaN, and other entries were rougher."}, "notes": ["r is in Voigt's notation, with x, y and z along a, b and c. Symmetry gives the entries that aren't listed, and all change sign in the inverted crystal.", "Each largest value is over all polarisations of the light and directions of the field. The field's sense, which isn't given, is the one that makes r positive, and its parts' signs follow that.", "A field E changes the refractive index n by −n³rE/2.", "The remaining notes are on the crystal's structure and ground state.", "r²SCAN+rVV10 puts Cu's and Ag's filled d levels too high, so such a compound's gap is typically 0.6 to 1.1 eV too narrow, and can close."], "values": {"largest_r_pm_per_V": 5.98, "largest_n3r_pm_per_V": 128, "largest_n3r_over_the_permittivity_along_the_field_pm_per_V": 12.6, "of_the_largest_r": {"light_polarised": "at θ = 51° from z and φ = −37° from x", "field": "at θ = 64° from z and φ = −38° from x", "electrons_part_pm_per_V": 4.5, "ions_part_pm_per_V": 1.49, "clamped_permittivity_along_the_field": 10.2, "vibrations_that_give_most": [{"frequency_cm-1": 49, "part_pm_per_V": 0.78, "kinetic_energy": "46% on Ag and 44% on Se"}, {"frequency_cm-1": 149, "part_pm_per_V": 0.38, "kinetic_energy": "62% on Se and 33% on Ag"}, {"frequency_cm-1": 106, "part_pm_per_V": 0.25, "kinetic_energy": "54% on Se, 28% on Ge and 15% on Ga"}]}, "r_pm_per_V": {"r41": -5.27, "r63": -4.24, "r51": 1.48, "r13": 1.29}, "electrons_parts_pm_per_V": {"r41": -3.78, "r63": -3.8, "r51": 1.06, "r13": 1.07}, "ions_parts_pm_per_V": {"r41": -1.49, "r63": -0.43, "r51": 0.42, "r13": 0.22}, "refractive_indices_for_light_polarised": {"across c": 2.774, "along c": 2.783}}, "structure": {"cell": {"a": 5.765, "c": 10.458}, "sites": [["Ag", "2a", 0, 0, 0], ["Ga", "2c", 0, 0.5, 0.25], ["Ge", "2b", 0, 0, 0.5], ["Se", "8g", 0.2207, 0.2409, 0.6383]], "relaxed_in": "r²SCAN+rVV10", "starting_structure": "a calculated one, made by putting other elements into a structure from the Materials Project or the Crystallography Open Database and relaxing it with the learned potential PET-OMat"}, "ground_state": {"method": "r²SCAN+rVV10", "program": "dft", "energy_above_hull_meV_per_atom": 0, "magnetic_order": "none"}, "notes_on_the_results": {"notes": ["The electrons' response keeps r²SCAN's own gap, which is about 1.7 eV on its k-mesh, though a mesh can miss the band edges. The cell is clamped, as above its acoustic resonances, so the part that a piezoelectric strain adds is left out.", "The product n³r is largest for about the same light and field as r.", "The ratio of n³r to the clamped permittivity along the field is largest for about the same light and field as r."]}, "run_times": {"this_property": ["r²SCAN DFPT Raman tensors and χ⁽²⁾ with their ground state (7 atoms, 4×4×4 k-mesh, 7×7×7 k-mesh for the density and further k-points of its own for the field's response): 4.4 min on 16 vCPUs (AMD EPYC).", "r²SCAN+rVV10 finite-difference Γ-point phonons with their ground state (7 atoms, 5×5×5 k-mesh): 55 s on 16 vCPUs (AMD EPYC).", "r²SCAN DFPT permittivity and Born charges with their ground state (7 atoms, 5×5×5 k-mesh, further k-points of its own for the field's response): 25 s on 16 vCPUs (AMD EPYC).", "Together these used 91 vCPU-minutes."]}}